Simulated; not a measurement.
{"formula": "Y5Sn3", "space_group": "P6_3/mcm", "property": "relaxed structure and ground state", "method": {"name": "rev-vdW-DF2", "program": "VASP 6.6.1", "in_general": "The crystal is relaxed with density functional theory in VASP, a plane-wave PAW code, using rev-vdW-DF2, a nonlocal van der Waals functional, with spin. DFT starts from a learned potential's guess (PET-MAD or PET-OMat) where that lies near the starting structure, and from the starting structure too where the guess goes far. A few collinear magnetic orders are tried wherever a moment survives, and the relaxation keeps the starting symmetry unless such an order lowers it. All this is at 0 K, for perfectly ordered crystals, without zero-point energy, spin–orbit coupling or a Hubbard U. VASP gives the energies, forces and stresses, and our own optimiser moves the atoms and the cell, with the stress corrected for the finite cutoff."}, "structure": {"cell": {"a": 8.91, "c": 6.526}, "sites": [["Y", "4d", "1/3", "2/3", 0], ["Y", "6g", 0.2386, 0, 0.25], ["Sn", "6g", 0.6051, 0, 0.25]], "relaxed_in": "rev-vdW-DF2", "starting_structure": "a measured one from the Crystallography Open Database", "before_relaxation": {"space_group": "P6_3/mcm", "cell": {"a": 8.902, "c": 6.536}, "sites": [["Y", "4d", "1/3", "2/3", 0], ["Y", "6g", 0.25, 0, 0.25], ["Sn", "6g", 0.61, 0, 0.25]]}}, "values": {"volume_Å3_per_atom": 28.04, "density_g_per_cm3": 5.93, "formation_energy_eV_per_atom": -0.816, "band_gap_eV": 0.0, "magnetic_order": "none"}, "measured": ["Measured at an unlisted temperature: a = 8.902 Å and c = 6.536 Å (Acta Chemica Scandinavica 18, 2394, 1964; COD 1527516). The relaxed volume is the same. In the measured cell, the relaxed fractional coordinates put every atom within 0.11 Å of its measured place."], "notes_on_the_results": {"notes": ["Relaxed Y₅Sn₃: space group P6_3/mcm, 16 atoms in the primitive cell, 28.04 Å³ per atom, 5.93 g/cm³", "Neighbours: Y1 has 6 Sn at 3.19 Å and 8 Y (2 at 3.26 and 6 at 3.83 Å). Y2 has 5 Sn (2 at 3.07, 1 at 3.27 and 2 at 3.55 Å) and 10 Y (2 at 3.68, 4 at 3.83 and 4 at 3.89 Å). Sn has 9 Y at 3.07 to 3.55 Å. The shortest Sn–Sn distance is 3.76 Å.", "Formation energy: −0.816 eV per atom, from hcp Y (space group P6_3/mmc) and grey Sn (space group Fd-3m).", "Magnetism: no moments. No lower state came from starting with parallel spins.", "Band gap (rev-vdW-DF2): none, so it is a metal. The density of states at the Fermi level, averaged over about 0.1 eV, is 0.57 per eV per atom."]}, "run_times": {"this_calculation": ["VASP, rev-vdW-DF2 single point, 4 runs (16 atoms): from 2.4 min (80 k-points, light settings) to 8.8 min (150 k-points) on 32 vCPUs, summing to 24 min.", "The learned potential PET-OMat, finite-difference Hessian to precondition DFT's relaxation (16 atoms): 10 s on 4 vCPUs (AMD EPYC).", "VASP, rev-vdW-DF2 relaxation (16 atoms, 80 k-points, 7 steps): 16 min on 32 vCPUs (Intel Xeon).", "VASP, rev-vdW-DF2 single point with band energies (16 atoms, 150 k-points, bands at 35 k-points): 19 min on 32 vCPUs (Intel Xeon).", "Together these used 31 vCPU-hours."]}}